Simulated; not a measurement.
{"formula": "Ni5Pd", "space_group": "Cmmm", "property": "magnetic ground state among collinear orders", "method": {"name": "r²SCAN", "program": "dft", "known_error": "On metals of V to Ni other than oxides and halides in our tests, it told rightly whether a magnet has a net moment or is an antiferromagnet in 82 of 96, made strong magnets' net moments 14% too large on average, and gave moments to 13 of 22 that have no magnetic order. Its competing phases and elements may have used one too. Put on one zero, their energies agreed within 0.13 meV per atom in nine of ten, but about one magnetic run in fifty ended in another state."}, "notes": ["The moments are spins alone, and a site's is that within a sphere whose radius is about 0.4 of its atom's shortest bond.", "A label such as Ni1 counts that element's sites, in the structure's order.", "Moments that are too large can reverse the polarisation's sign, as they do in iron.", "In our tests r²SCAN made most magnetic metals' net moments too large, a few by over half. A weak moment can be several times too large, and even a large one may not be real."], "caution": "Some of these results are doubtful; see the notes after them.", "structure": {"cell": {"a": 3.57, "b": 10.667, "c": 3.571}, "sites": [["Ni", "2a", 0, 0, 0], ["Ni", "4i", 0, 0.3283, 0], ["Ni", "4j", 0, 0.172, 0.5], ["Pd", "2c", 0.5, 0, 0.5]], "relaxed_in": "r²SCAN", "starting_structure": "a calculated one from the Alexandria database"}, "values": {"magnetic_order": "ferromagnetic", "kind_of_order_is_decided_in_this_method": true, "net_moment_μB_per_formula_unit": 4.15, "magnetisation_T": 0.71, "site_moments_μB": {"Ni1": 0.83, "Ni2": 0.85, "Ni3": 0.86, "Pd": 0.27}, "spin_polarisation_at_fermi_level_percent": -77, "list_of_orders": [{"order": "parallel spins", "energy_meV_per_magnetic_atom": 0}, {"order": "spins opposed in all of the Ni3–Ni3 pairs at 2.44 Å, all of the Ni2–Ni3 pairs at 2.44 Å, none of the Ni1–Ni1 pairs at 3.57 Å and none of the Ni2–Ni2 pairs at 3.66 Å", "energy_meV_per_magnetic_atom": 84}, {"order": "spins opposed in half of the Ni3–Ni3 pairs at 2.44 Å, none of the Ni2–Ni3 pairs at 2.44 Å, half of the Ni1–Ni1 pairs at 3.57 Å and all of the Ni2–Ni2 pairs at 3.66 Å", "energy_meV_per_magnetic_atom": 86}]}, "ground_state": {"method": "r²SCAN", "program": "dft", "energy_above_hull_meV_per_atom": 33}, "notes_on_the_results": {"notes": ["By their coarse meshes of k-points, the list's energies can be several meV off.", "The polarisation is averaged over about 0.1 eV, and is negative since it favours the minority spin.", "This is the lowest state found from 28 collinear starts. The list's distances and energies, per Ni, are from rougher runs with fewer k-points, on the structure relaxed from parallel spins. With the two compared states relaxed and with the full k-points, the best other state lies 82 meV per Ni higher. The list leaves out further states, from +87 up."]}}